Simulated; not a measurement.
{"property": "adsorption energy", "adsorbate": "MeNCH2", "adsorbate_name": "N-methylmethanimine", "adsorbate_formula": "C2H5N", "surface": "α-cristobalite SiO₂(101) with 4.9 single silanols per nm²", "series": ["Adsorption of MeNCH2 on the metals, nitrides and oxides that meet in selective deposition, changing the surface"], "definition": "The energy of the slab with one adsorbate, less those of the relaxed clean slab and the free adsorbate, so that a negative one means binding. It has no zero-point, thermal or spin–orbit term.", "method": "Plane-wave PAW DFT, with a dipole correction and Gaussian smearing of 0.01 eV, extrapolated to none. r²SCAN+rVV10 relaxed the slabs at a cutoff of 570 eV with the Γ point. rev-vdW-DF2, RPBE-D3, HSE06-D3 and ωB97M-V are self-consistent single points on those structures, at 510 eV (570 for ωB97M-V). D3 is the dftd3 library's, with zero damping for RPBE and Becke–Johnson damping for HSE06. The free adsorbate is in a box, at Γ. The DFT code's cutoffs are the middle of a smooth edge, and its single points have its search for lower electronic states. The slab's runs have no spin, and that with the adsorbate was tested for a magnetic state.", "slab": "The slab was cut from the bulk crystal, with two sheets of tetrahedra. Its lowest layers are held at the bulk's places, and their cut bonds are capped with H. Its top was annealed with the learned potential PET-MAD-S 1.6, and r²SCAN+rVV10 then chose among several forms. Its cell has 64 O, 32 Si and 16 H, and one adsorbate on one side, which is 0.61 per nm².", "search": "The learned potential PET-MAD with D3 proposed poses from 80 starts and 48 further moves. DFT took a few steps in 10 trials, and went on to relax 6. The search was for the whole molecule, and didn't look for its reactions, whose products may lie much lower. Starts were put in contact, so a barrier may lie between the gas and a structure here.", "known_errors": "Against 14 measured energies of small molecules on hydroxylated silica, r²SCAN+rVV10 failed our check. It missed them by 0.51 eV on average (95% of their mean), mostly binding too strongly, and changes between like cases by 0.30 eV (326%). The other methods' errors in the energies were 83% in rev-vdW-DF2, 78% in RPBE-D3, 101% in HSE06-D3 and 93% in ωB97M-V. All but one of those cases set a powder against the best site of a small patch of glass, which has deep hollows and strained Si. They leave out additions across a Si–O bond, by a rule made after the first results. On quartz, the one crystal, r²SCAN+rVV10's error was 5%. In 76 adsorptions of molecules on silicon and, less often, its oxide and nitride, mostly weak ones, the mean differences from our values corrected to CCSD(T) were 8% (0.05 eV) for r²SCAN+rVV10, 10% for rev-vdW-DF2, 12% for ωB97M-V, 15% for RPBE-D3 and 17% for HSE06-D3. In 70 random cases, two searches that were at least as thorough as this one differed by over 0.05 eV in five (by up to 1.2 eV, or about 50%), and in a sixth only one of them found a minimum with the molecule whole. So a lower structure is missed in a few per cent or more. In 25 cases, 1.3 to 2 times the area moved the energy by 0.02 eV on average (1%), and 0.19 at most. In 27 cases on nine crystalline faces, a slab half as thick again moved it by 0.01 eV on average (1%) and 0.08 at most, but on rutile TiO₂(110) the thickness moved it by up to 0.3 eV (12%).", "adsorption_energy_eV": {"r²SCAN+rVV10": -0.77, "rev-vdW-DF2": -0.74, "RPBE-D3": -0.71, "HSE06-D3": -0.81, "ωB97M-V": -0.74}, "agreement": "The 5 functionals agree on the sign. They span 0.10 eV, or 13% of r²SCAN+rVV10's value.", "log10_of_the_desorption_rate_per_s": {"about": "Only an estimate, which takes the binding energy for the barrier. Its prefactor of 1e16 per second is assumed, and could be off by two or three powers of ten. Each 0.1 eV of error in the energy is about another, and r²SCAN+rVV10 mostly binds too strongly, so the true rate is probably higher, and may lie outside the range. A reaction may come first.", "150 °C": {"r²SCAN+rVV10": 7, "range_over_the_functionals": [6, 8]}, "300 °C": {"r²SCAN+rVV10": 9, "range_over_the_functionals": [9, 10]}}, "in_r²SCAN+rVV10": {"geometry": {"about": "A bond here is a distance within 0.4 Å of the sum of two covalent radii, or 0.3 Å with H.", "binding": "No atom of it is within bonding distance of the surface. It accepts 1 hydrogen bond.", "hydrogen_bonds_ang": [{"surface O–H···N": 1.69}], "height_of_its_lowest_C_over_the_outermost_O_ang": 1.06, "its_most_changed_bonds_free_and_adsorbed_ang": {"C–N": [[1.445, 1.45], [1.26, 1.265]], "C–H": [[1.099, 1.094], [1.1, 1.096], [1.092, 1.093], [1.092, 1.092]]}, "largest_move_in_the_slab_but_for_H_ang": {"O": 0.3}, "shortest_distance_to_its_periodic_images_ang": 9.09}, "parts_of_the_energy_eV": {"straining_the_slab": 0.2, "straining_the_adsorbate": 0.01, "joining_the_two_in_those_shapes": -0.98}, "rVV10's_term_within_the_whole_eV": -0.19, "bader_charges_e": {"net_on_the_adsorbate's_atoms": 0.08, "at_its_closest_bonds_before_and_after": {"surface H (which had bonds to 1 O)": [0.62, 0.63], "adsorbate N (which had bonds to 2 C)": [-1.2, -1.26]}}, "dipole_of_the_free_adsorbate_debye": 1.47, "shift_of_the_vacuum_level_on_adsorption_eV": -0.27, "other_relaxed_structures": [{"binding": "It has become C2H6NO (with OH from the slab, bonded to the surface's Si). Within the slab 1 Si–O bond opened.", "energy_from_the_same_zero_eV": -0.5}], "structure": {"about": "In Å, from the slab's nearest atom, with z along the outward normal.", "cell_ang": [[12.857, 0.0, 0.0], [-2.052, 12.692, 0.0], [0.0, 0.0, 29.0]], "adsorbate": ["C 0.60 -2.31 1.23", "N -0.45 -1.42 0.79", "C -1.63 -1.87 0.70", "H 1.40 -2.31 0.48", "H 1.03 -1.92 2.15", "H 0.26 -3.33 1.39", "H -1.88 -2.91 0.95", "H -2.43 -1.22 0.35"], "nearest_atoms_of_the_slab": ["H 0.00 0.00 0.00", "O -3.94 -0.55 -1.73", "O 0.28 0.65 -0.72", "O 3.80 -2.57 -0.67", "O -1.85 -5.45 -0.39", "O 0.91 -1.40 -2.29", "O -0.25 -3.75 -1.74", "O -1.45 -0.41 -2.53", "O -5.43 -2.29 -0.37", "Si 0.78 -2.96 -2.70", "H 4.63 -2.19 -0.34", "Si 0.09 -0.01 -2.19", "Si -1.52 -4.74 -1.82", "O 2.25 -3.60 -2.51", "H 2.87 0.69 -0.11", "O -2.84 -3.88 -2.17", "Si -2.91 0.23 -2.70", "Si -5.21 -1.56 -1.80", "H -5.38 -3.26 -0.37", "Si 3.77 -3.17 -2.17", "H -1.54 -6.35 -0.26", "H -4.22 -5.64 -0.39"]}}, "orbital_levels_from_the_vacuum_eV": {"about": "A thin slab's edges differ from a thick crystal's, and may be those of either face. An empty level within 1.2 eV of the vacuum is left out.", "r²SCAN+rVV10": {"clean_slab_over_the_whole_zone": {"highest_filled": -8.31, "lowest_empty": -1.59}, "free_adsorbate": {"highest_filled": -6.2, "lowest_empty": -1.25}, "with_the_adsorbate_on_the_mesh": {"highest_filled": -7.12, "lowest_empty": -1.97, "shares_of_those_on_the_adsorbate": [0.79, 0.93]}}, "HSE06": {"clean_slab_over_the_whole_zone": {"highest_filled": -9.17, "lowest_empty": -1.4}, "free_adsorbate": {"highest_filled": -7.01}, "with_the_adsorbate_on_the_mesh": {"highest_filled": -7.88, "lowest_empty": -1.44, "shares_of_those_on_the_adsorbate": [0.8, 0.91]}}}, "runs_below": "They are those on the slab with its adsorbate, and any that ran out of memory. The references' had like inputs, and are left out with their warnings. The first steps were stopped after six on purpose, which the DFT code can call a failure.", "run_times": ["search for poses with the learned potential PET-MAD-S 1.6.0 and D3 (120 atoms): 1,627 s on 16 vCPUs (AMD EPYC).", "r²SCAN+rVV10 first steps from several poses in the DFT code, 3 runs (120 atoms): 198 to 452 s each on 8 vCPUs (AMD EPYC).", "r²SCAN+rVV10 relaxation, 6 runs (120 atoms): 108 to 447 s each on 8 vCPUs (AMD EPYC, Intel Xeon).", "r²SCAN+rVV10 single point, 3 runs (120 atoms): 163 to 585 s each on 8 vCPUs (AMD EPYC, Intel Xeon).", "rev-vdW-DF2 and RPBE single points (120 atoms): 43 s on 8 vCPUs (AMD EPYC).", "HSE06 single point (120 atoms): 12 s on one H200.", "ωB97M-V single point (120 atoms): 21 s on one H200."]}